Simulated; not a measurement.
{"formula": "Pa(SO4)2Cl", "space_group": "P-3m1", "property": "Bader charges", "method": {"name": "r²SCAN, with Bader's analysis of the density", "program": "our DFT code", "known_error": "In our tests on over 100 crystals, our DFT code's and VASP's mean charges of an element differed by 0.01 e in the median, and by about 0.3 e at most, in perchlorates, where our DFT code's match a calculation with all the electrons."}, "notes": ["A Bader charge is not an oxidation state: in a salt it's usually smaller, and in an alloy it also counts how the atoms share the space.", "Our own script averages the atoms' charges, and gives any maximum of the density on a bond between two like atoms of a non-metal or metalloid to those atoms.", "The values leave out spin–orbit coupling.", "The remaining notes are on the crystal's structure and ground state.", "Few compounds of Pa have been made, so a missing competing phase is likelier than usual.", "Where empty 5f levels set the gap, that in r²SCAN can be far narrower than a hybrid functional's, and we haven't tested it against measurement.", "With spin–orbit coupling a gap in r²SCAN is usually too narrow, so it needn't be nearer the real one than the gap without."], "structure": {"cell": {"a": 6.018, "c": 5.535}, "sites": [["Pa", "1a", 0, 0, 0], ["S", "2d", "1/3", "2/3", 0.2475], ["Cl", "1b", 0, 0, 0.5], ["O", "2d", "1/3", "2/3", 0.5045], ["O", "6i", 0.2016, 0.7984, 0.1417]], "relaxed_in": "r²SCAN", "starting_structure": "a calculated one from the Alexandria database"}, "values": {"mean_charges_e": {"Pa": 3.14, "S": 4.13, "Cl": -0.56, "O": -1.35}, "mean_basin_volumes_Å3": {"Pa": 15.7, "S": 3.5, "Cl": 25.6, "O": 15.7}}, "ground_state": {"method": "r²SCAN", "program": "our DFT code", "energy_above_hull_meV_per_atom": 0, "magnetic_order": "none"}, "run_times": {"this_property": ["Our DFT code, r²SCAN single point with Bader charges (12 atoms, 252 k-points): 33 s on 4 vCPUs (Intel Xeon)."]}}